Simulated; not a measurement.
{"formula": "Mg2NbN3", "space_group": "Cmc2_1", "property": "electric field gradients and quadrupole couplings", "method": {"name": "r²SCAN", "program": "dft", "known_error": "In our tests on 74 crystals, 83 quadrupole couplings of various elements lay typically 10% from the measured ones, and within 25% four times in five, though small ones can be far off."}, "notes": ["The gradients are for atoms at rest. Vzz is the tensor's principal value of largest size. A coupling is the size of eQVzz/h, for the isotope's tabulated quadrupole moment Q (Stone, IAEA, INDC(NDS)-0833, 2021). A site's number counts its element's sites in the structure's order.", "The remaining notes are on the crystal's structure and ground state.", "The gap in r²SCAN is typically 20 to 30% too narrow, by our tests."], "caution": "Some of these results are doubtful; see the notes after them.", "structure": {"cell": {"a": 10.131, "b": 5.967, "c": 5.22}, "sites": [["Mg", "8b", 0.1691, 0.1619, 0], ["Nb", "4a", 0, 0.331, 0.5001], ["N", "4a", 0, 0.3486, 0.8813], ["N", "8b", 0.1558, 0.1753, 0.403]], "relaxed_in": "r²SCAN", "starting_structure": "a calculated one from the Materials Project"}, "values": {"sites": {"Mg": {"Vzz_1e21_V_per_m2": -0.85, "asymmetry": 0.8, "isotope": "25Mg", "quadrupole_coupling_size_MHz": 4.07, "highest_NQR_line_MHz": 1.11}, "Nb": {"Vzz_1e21_V_per_m2": 6.06, "asymmetry": 0.71, "Vzz_axis": "along c (towards a neighbouring N)", "isotope": "93Nb", "quadrupole_coupling_size_MHz": 46.9, "highest_NQR_line_MHz": 7.49}, "N1": {"Vzz_1e21_V_per_m2": 0.66, "asymmetry": 0.81, "isotope": "14N", "quadrupole_coupling_size_MHz": 0.324, "highest_NQR_line_MHz": 0.309}, "N2": {"Vzz_1e21_V_per_m2": -1.5, "asymmetry": 0.54, "isotope": "14N", "quadrupole_coupling_size_MHz": 0.743, "highest_NQR_line_MHz": 0.657}}}, "ground_state": {"method": "r²SCAN", "program": "dft", "energy_above_hull_meV_per_atom": 44, "magnetic_order": "none"}, "notes_on_the_results": {"notes": ["By Löwdin's projections, Nb's d orbitals hold 3.56 electrons, and dxy + dx²−y² − (dxz + dyz)/2 − dz² is +0.11, with z along the axis of Vzz. These counts move charge from anions to cations, so they compare only between sites with like neighbours, and to about 0.03 electron. A positive imbalance makes Vzz more positive, but uneven p orbitals, which aren't counted, often outweigh it.", "Where the asymmetry is near 1, Vzz's sign and axis say little.", "The remaining notes are on the crystal's structure and ground state.", "The crystal lies 44 meV per atom above another structure of this formula, one from the Materials Project in space group C2/c."]}, "run_times": {"this_property": ["r²SCAN single point with electric field gradients (12 atoms, 240 k-points): 13 s on 4 vCPUs (AMD EPYC).", "r²SCAN single point (12 atoms, 240 k-points): 11 s on 4 vCPUs (AMD EPYC).", "Together these used 96 vCPU-seconds."]}}